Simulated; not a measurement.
{"material": "amorphous SiO₂/largely crystalline HfO₂ with an oxide layer of 75% Sm and 25% Zr", "family": "dipole layers between amorphous silica and largely crystalline hafnia", "design": {"dopant": "Zr", "codopant": "Sm", "share": 75}, "added_cations_1e14_per_cm2": {"Sm": 5.44, "Zr": 1.81}, "method": "Learned potentials made this structure. NEP89 quenched the two films, and PET-MAD relaxed them, and then, with every mass set to 25 u, melted the middle of the stack at 5000 K, held it at 3200 K for 4.5 ps, cooled it to 1400 K in 9 ps and then to 100 K, and relaxed it. r²SCAN in our DFT code at 500 eV (PAW, Γ point, dipole correction) then relaxed it for up to 12 steps, towards 0.12 eV/Å. Atoms tagged 0 stayed where the potentials put them, and those tagged 2 moved as one body. The undoped stacks' and crystalline oxides' values were calculated beforehand in our DFT code, with the same PAW files. A threshold shift is the vacuum step of a blank, which is the same stack with a layer of HfO₂, less this stack's. The learned potential is poor for open 4f shells, so it melted Y in place of Sm, and only the DFT relaxation tells the two apart. There Sm is trivalent, with its 4f electrons held in the core, so their levels are left out of the gap.", "check_against_measurements": "This method missed its check: for six elements, differences between mean shifts were 0.32 V off, where 0.25 was allowed and predicting no change gives 0.44. That supports a large change's direction, and not its size. The other quantities are unchecked. No measured shift was compared for Sm. No measured shift was compared for Zr.", "limits": "There is no silicon channel, gate metal or fixed charge, and the layer was put at the interface by hand. The potentials have no explicit long-range electrostatics. PET-MAD's energies favour large dipoles more than r²SCAN's do, so it probably exaggerates differences between layers. The slab's free faces can set its gap. The melt's height is fixed by an assumed volume for each oxide, which the added thickness mostly repeats.", "note": "This is one small glass. Its step scatters from glass to glass by 0.6 to 1.2 V, depending on the layer, so only the mean of many is a prediction. A state's shares are as our DFT code divides it among the atoms, and another division would give other shares.", "caution": "Some of these results are doubtful; see the notes after them.", "zero_of_the_shifts": "The blank only adds HfO₂ to HfO₂, which should shift nothing, yet its vacuum step lies 0.26 ± 0.05 V from that of the stack with no layer, for an unknown cause. So the zero of these shifts is unsure by about that much, and those from the blank were mostly more negative than the measured ones.", "threshold_shift_of_all_cells_V": {"mean": -0.406, "standard_error": 0.067, "cells": 128, "mean_from_the_stack_with_no_layer": -0.142}, "r2SCAN": {"vacuum_step_hafnia_less_silica_eV": -1.194, "slab_gap_eV": 3.853, "highest_filled_state_shares": {"Si": 0.02, "O": 0.95, "Hf": 0.0, "Sm": 0.02, "Zr": 0.0}, "lowest_empty_state_shares": {"Si": 0.01, "O": 0.34, "Hf": 0.04, "Sm": 0.13, "Zr": 0.48}, "threshold_shift_V": -0.411, "largest_force_left_eV_per_angstrom": 0.097, "dopants": {"Sm": {"effective_coordination_number": 5.65, "oxygen_bond_angstrom": 2.369, "share_of_its_oxygens_on_Si": 0.5, "share_of_its_oxygens_on_Hf": 0.5}, "Zr": {"effective_coordination_number": 4.97, "oxygen_bond_angstrom": 2.069, "share_of_its_oxygens_on_Si": 0.4, "share_of_its_oxygens_on_Hf": 0.6}}, "Si_O_Si_bridges": 41, "oxygens_on_one_Si": 14, "O_O_bonds": 0}, "structure_from_the_learned_potentials": {"cell_angstrom": [10.5, 10.5, 30.0], "elements": "Si Si O O Si O O Si O Si Si Si O O O O Si Si O O O O Si O O O O O Si O Si O O O O O Si O Si O Si O O O O O O O O O Si O Si Si Si Si O Si O O O O O Si Si O O O O O O Si O Hf O Hf O O O O O O O O O Hf O Hf Hf O O O O O O Hf Hf O Hf Hf O O O O O O Hf Hf O Hf Hf Hf O O Hf O Hf O O Hf O Hf O O Hf Hf O Hf O O O O O O Hf O O O O Hf O Hf O O O O O Sm Sm Zr O O O O Sm Sm Zr Sm O O O O Sm O O", "tags": "011000010001101000101101010110100101011010111000000101110001111011010101222121111121211212211212111121122221112122212222222212112221112211221111111111111111111111111", "positions_angstrom": [[4.136, 7.156, 6.656], [1.852, 1.463, 13.316], [7.781, 2.224, 11.404], [8.192, 3.64, 8.974], [0.783, 10.255, 6.308], [3.46, 0.611, 9.34], [5.888, 6.121, 8.874], [4.051, 6.349, 11.898], [10.328, 5.417, 8.252], [1.398, 2.364, 6.801], [1.23, 7.497, 6.227], [7.992, 5.736, 16.61], [9.548, 0.06, 16.994], [1.045, 3.868, 6.377], [2.572, 2.857, 10.241], [9.166, 0.664, 9.173], [3.33, 0.616, 7.732], [4.938, 7.411, 9.271], [8.007, 4.869, 11.201], [4.761, 0.127, 7.193], [9.547, 5.609, 16.219], [9.948, 6.403, 12.629], [5.347, 4.935, 7.852], [2.85, 1.023, 12.09], [4.253, 4.158, 8.761], [7.628, 4.206, 17.321], [7.31, 9.97, 7.409], [1.162, 6.658, 10.407], [10.422, 7.259, 11.351], [4.71, 5.647, 6.536], [8.335, 3.468, 10.553], [0.608, 2.029, 8.182], [0.932, 1.259, 5.672], [0.988, 0.775, 10.39], [3.703, 7.352, 8.214], [3.281, 5.222, 11.041], [5.804, 9.42, 7.477], [4.966, 3.292, 11.279], [0.271, 9.309, 13.459], [8.168, 1.87, 7.027], [10.395, 1.636, 9.561], [9.794, 10.191, 6.904], [0.538, 0.439, 13.312], [6.767, 7.675, 13.887], [3.141, 7.08, 12.992], [0.265, 6.257, 5.783], [1.03, 7.616, 7.856], [5.348, 8.243, 6.409], [2.071, 10.156, 7.326], [5.714, 8.797, 8.981], [7.937, 3.423, 7.4], [9.984, 2.868, 10.564], [8.584, 0.428, 7.651], [2.531, 1.265, 10.509], [3.799, 3.89, 10.288], [2.689, 7.649, 14.452], [6.418, 3.913, 7.224], [10.377, 4.962, 6.69], [2.784, 7.264, 5.799], [4.619, 7.43, 10.851], [0.211, 8.758, 11.946], [4.694, 2.075, 16.048], [9.394, 9.201, 14.274], [0.256, 6.779, 9.021], [5.192, 3.828, 12.804], [7.081, 5.463, 15.262], [2.973, 2.084, 7.103], [9.518, 7.424, 9.931], [0.846, 8.879, 5.456], [3.96, 8.416, 15.163], [8.918, 4.305, 6.446], [3.526, 2.743, 15.178], [3.655, 0.249, 24.48], [10.275, 7.246, 23.016], [6.141, 1.997, 22.716], [8.19, 5.561, 20.569], [6.139, 5.496, 22.723], [7.516, 0.304, 20.821], [10.011, 0.312, 20.87], [4.724, 9.371, 18.628], [4.239, 4.482, 18.507], [2.072, 6.415, 15.291], [0.89, 8.995, 22.724], [4.736, 7.359, 20.664], [0.888, 5.498, 22.729], [8.314, 10.155, 15.632], [2.126, 0.614, 19.936], [2.362, 1.998, 24.108], [6.078, 0.314, 19.42], [8.904, 3.746, 24.484], [8.864, 2.002, 22.52], [7.527, 7.445, 20.515], [9.349, 5.426, 18.985], [3.617, 2.004, 22.524], [8.102, 1.357, 14.631], [10.275, 3.747, 23.013], [3.316, 2.126, 20.434], [2.433, 6.541, 19.56], [0.761, 5.377, 20.081], [8.743, 1.939, 20.421], [6.14, 8.996, 22.721], [7.305, 9.25, 18.857], [7.512, 3.62, 20.468], [3.616, 8.995, 22.527], [3.653, 3.746, 24.482], [8.862, 5.496, 22.528], [2.361, 5.496, 24.113], [5.91, 7.7, 15.588], [7.271, 1.832, 18.726], [8.803, 9.064, 20.36], [2.361, 8.995, 24.111], [0.502, 0.174, 18.46], [8.904, 0.249, 24.474], [8.902, 7.247, 24.486], [7.61, 8.995, 24.109], [10.154, 6.953, 20.932], [10.278, 0.247, 23.007], [6.462, 3.745, 24.534], [3.612, 5.496, 22.526], [7.612, 1.998, 24.104], [3.652, 7.246, 24.481], [5.028, 0.247, 23.01], [6.465, 0.249, 24.534], [1.212, 3.745, 24.54], [3.992, 5.414, 20.32], [7.61, 5.495, 24.111], [3.933, 3.423, 13.734], [6.057, 3.526, 18.984], [1.215, 0.248, 24.534], [1.212, 7.249, 24.544], [6.462, 7.247, 24.536], [1.039, 2.861, 13.26], [4.664, 0.268, 20.928], [10.076, 2.071, 18.823], [5.024, 3.746, 23.009], [8.864, 8.993, 22.526], [4.929, 3.625, 20.884], [10.355, 8.967, 19.117], [0.89, 1.998, 22.721], [5.025, 7.244, 23.01], [4.695, 1.877, 18.933], [6.064, 7.591, 18.888], [6.283, 5.569, 19.485], [10.08, 3.865, 20.93], [2.359, 3.987, 20.519], [9.01, 3.995, 13.78], [4.818, 6.946, 17.308], [0.531, 4.611, 14.678], [2.926, 5.606, 17.235], [7.781, 3.304, 15.186], [2.08, 10.292, 17.359], [9.83, 3.049, 15.951], [6.505, 3.446, 13.61], [2.496, 3.805, 15.832], [3.965, 10.43, 16.516], [7.78, 5.888, 13.041], [9.869, 3.782, 17.77], [9.375, 2.011, 12.778], [2.704, 1.338, 14.7], [5.257, 5.501, 12.662], [1.558, 8.779, 14.252], [1.098, 4.669, 18.143], [3.202, 9.102, 20.259], [7.406, 7.121, 17.186], [6.378, 9.576, 16.078]]}, "structure_after_r2SCAN": {"cell_angstrom": [10.5, 10.5, 30.0], "elements": "Si Si O O Si O O Si O Si Si Si O O O O Si Si O O O O Si O O O O O Si O Si O O O O O Si O Si O Si O O O O O O O O O Si O Si Si Si Si O Si O O O O O Si Si O O O O O O Si O Hf O Hf O O O O O O O O O Hf O Hf Hf O O O O O O Hf Hf O Hf Hf O O O O O O Hf Hf O Hf Hf Hf O O Hf O Hf O O Hf O Hf O O Hf Hf O Hf O O O O O O Hf O O O O Hf O Hf O O O O O Sm Sm Zr O O O O Sm Sm Zr Sm O O O O Sm O O", "tags": "011000010001101000101101010110100101011010111000000101110001111011010101222121111121211212211212111121122221112122212222222212112221112211221111111111111111111111111", "positions_angstrom": [[4.136, 7.156, 6.656], [2.03, 1.339, 13.33], [7.825, 2.166, 11.355], [8.192, 3.64, 8.974], [0.783, 10.255, 6.308], [3.46, 0.611, 9.34], [5.888, 6.121, 8.874], [4.16, 6.311, 11.914], [10.328, 5.417, 8.252], [1.398, 2.364, 6.801], [1.23, 7.497, 6.227], [8.226, 5.611, 16.669], [9.855, -0.093, 17.01], [1.045, 3.868, 6.377], [2.636, 2.837, 10.307], [9.166, 0.664, 9.173], [3.33, 0.616, 7.732], [4.938, 7.411, 9.271], [8.048, 4.84, 11.179], [4.761, 0.127, 7.193], [9.757, 5.478, 16.21], [10.255, 6.215, 12.649], [5.347, 4.935, 7.852], [2.969, 0.898, 12.062], [4.253, 4.158, 8.761], [7.869, 4.059, 17.332], [7.31, 9.97, 7.409], [1.283, 6.578, 10.315], [10.655, 7.14, 11.389], [4.71, 5.647, 6.536], [8.369, 3.436, 10.543], [0.608, 2.029, 8.182], [0.932, 1.259, 5.672], [0.992, 0.792, 10.428], [3.703, 7.352, 8.214], [3.36, 5.176, 11.1], [5.804, 9.42, 7.477], [5.103, 3.295, 11.232], [0.514, 9.18, 13.544], [8.168, 1.87, 7.027], [10.407, 1.631, 9.558], [9.794, 10.191, 6.904], [0.746, 0.299, 13.372], [6.988, 7.68, 13.948], [3.257, 7.06, 12.993], [0.265, 6.257, 5.783], [1.03, 7.616, 7.856], [5.348, 8.243, 6.409], [2.071, 10.156, 7.326], [5.714, 8.797, 8.981], [7.937, 3.423, 7.4], [10.018, 2.885, 10.532], [8.584, 0.428, 7.651], [2.56, 1.241, 10.531], [3.871, 3.864, 10.308], [2.915, 7.568, 14.5], [6.418, 3.913, 7.224], [10.377, 4.962, 6.69], [2.784, 7.264, 5.799], [4.658, 7.409, 10.851], [0.497, 8.601, 12.037], [4.988, 2.038, 15.95], [9.61, 9.067, 14.314], [0.256, 6.779, 9.021], [5.361, 3.797, 12.769], [7.244, 5.406, 15.358], [2.973, 2.084, 7.103], [9.616, 7.389, 10.061], [0.846, 8.879, 5.456], [4.228, 8.236, 15.21], [8.918, 4.305, 6.446], [3.758, 2.649, 15.123], [3.997, 0.08, 24.503], [10.617, 7.078, 23.04], [6.483, 1.829, 22.739], [8.512, 5.382, 20.604], [6.481, 5.328, 22.747], [7.861, 0.14, 20.876], [10.357, 0.151, 20.86], [5.081, 9.204, 18.703], [4.575, 4.3, 18.533], [2.298, 6.31, 15.283], [1.232, 8.827, 22.747], [5.072, 7.17, 20.712], [1.23, 5.329, 22.753], [8.561, 10.026, 15.702], [2.417, 0.522, 19.971], [2.704, 1.829, 24.131], [6.426, 0.146, 19.491], [9.246, 3.577, 24.508], [9.206, 1.834, 22.544], [7.858, 7.272, 20.57], [9.636, 5.239, 18.998], [3.959, 1.836, 22.547], [8.224, 1.229, 14.712], [10.617, 3.578, 23.036], [3.67, 1.95, 20.457], [2.752, 6.371, 19.595], [1.081, 5.177, 20.089], [9.075, 1.786, 20.448], [6.482, 8.828, 22.744], [7.664, 9.094, 18.918], [7.836, 3.446, 20.514], [3.958, 8.826, 22.551], [3.995, 3.578, 24.506], [9.204, 5.327, 22.551], [2.703, 5.327, 24.136], [6.173, 7.566, 15.658], [7.599, 1.665, 18.768], [9.144, 8.873, 20.394], [2.703, 8.827, 24.135], [0.79, 0.019, 18.523], [9.246, 0.081, 24.498], [9.244, 7.078, 24.51], [7.952, 8.827, 24.132], [10.487, 6.776, 20.95], [10.62, 0.079, 23.031], [6.804, 3.577, 24.557], [3.954, 5.327, 22.55], [7.954, 1.829, 24.128], [3.994, 7.077, 24.504], [5.37, 0.079, 23.033], [6.807, 0.08, 24.557], [1.554, 3.577, 24.563], [4.324, 5.237, 20.345], [7.952, 5.327, 24.134], [4.099, 3.339, 13.67], [6.387, 3.362, 19.011], [1.557, 0.079, 24.558], [1.554, 7.08, 24.567], [6.804, 7.079, 24.56], [1.207, 2.718, 13.206], [4.981, 0.144, 20.956], [10.367, 1.93, 18.823], [5.366, 3.578, 23.032], [9.206, 8.824, 22.549], [5.264, 3.446, 20.899], [10.71, 8.784, 19.151], [1.232, 1.83, 22.744], [5.367, 7.076, 23.034], [5.017, 1.676, 18.898], [6.399, 7.44, 18.959], [6.612, 5.396, 19.525], [10.408, 3.69, 20.955], [2.697, 3.827, 20.543], [9.155, 3.851, 13.767], [5.139, 6.816, 17.398], [0.76, 4.564, 14.564], [3.207, 5.493, 17.258], [7.95, 3.184, 15.203], [2.411, 10.057, 17.522], [9.996, 2.911, 15.929], [6.672, 3.453, 13.598], [2.721, 3.673, 15.808], [4.325, 10.363, 16.61], [7.96, 5.843, 13.077], [10.132, 3.616, 17.747], [9.477, 1.83, 12.742], [2.927, 1.242, 14.684], [5.378, 5.479, 12.666], [1.793, 8.72, 14.388], [1.373, 4.462, 18.17], [3.411, 8.888, 20.234], [7.722, 7.011, 17.268], [6.649, 9.44, 16.196]]}, "notes_on_the_results": {"known_limit": "Where our DFT code holds a lanthanide's 4f shell in the core, it uses pslibrary's PAW files with an added f projector. That projector was set by agreement with VASP, so a repeat in VASP isn't wholly independent. "}, "run_times": ["melt and quench of 2 cells with the learned potential PET-MAD, 64 runs (165 atoms): 2,221 to 6,675 s each on 4 vCPUs (AMD EPYC, Intel Xeon).", "r²SCAN relaxation in our DFT code, 128 runs (165 atoms): 161 to 1,222 s each on 16 vCPUs (AMD EPYC, Intel Xeon).", "HSE06 single point in our DFT code, 4 runs (165 atoms): 526 to 1,057 s each on 16 vCPUs (AMD EPYC, Intel Xeon)."]}